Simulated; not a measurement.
{"formula": "Li2In2GeSe6", "space_group": "Cc", "property": "the gap and the moments in a hybrid functional", "method": {"name": "a hybrid functional, starting from the crystal as relaxed in r²SCAN+rVV10", "program": "dft", "settings": {"hybrid": "B3LYP"}, "run_in": "B3LYP", "as_run": ["The DFT code calculated the crystal as relaxed in r²SCAN+rVV10, with no atom moved, in B3LYP, which has 20% exact exchange at every range, with parameters fitted to molecules."], "in_general": "Bands and any moments are made self-consistent in the hybrid from the ground state's magnetic order, with atoms held and without spin–orbit coupling. The less a crystal screens, the more exact exchange it needs. In our tests against 125 nonmagnetic solids' measured gaps, HSE06 was mostly nearer where PBE0 gave under 5 eV, which averaged 0.5 too wide. PBE0 was nearer above. Beyond 6.5 eV both fell short. The DFT code gives the levels and the moments, and our own scripts find the band edges among them."}, "notes": ["The DFT code calculated the crystal as relaxed in r²SCAN+rVV10, with no atom moved, in B3LYP, which has 20% exact exchange at every range, with parameters fitted to molecules."], "structure": {"cell": {"a": 12.762, "b": 7.449, "c": 12.694, "beta": 110.04}, "sites": [["Li", "4a", 0, 0.1005, 0], ["Li", "4a", 0.211, 0.2947, 0.6676], ["In", "4a", 0.0234, 0.4068, 0.3142], ["In", "4a", 0.3458, 0.0702, 0.0102], ["Ge", "4a", 0.275, 0.2336, 0.2517], ["Se", "4a", 0.0182, 0.2549, 0.4971], ["Se", "4a", 0.1965, 0.2623, 0.0577], ["Se", "4a", 0.2031, 0.9775, 0.3061], ["Se", "4a", 0.2299, 0.4859, 0.3371], ["Se", "4a", 0.3972, 0.2301, 0.6235], ["Se", "4a", 0.4684, 0.2491, 0.3031]], "relaxed_in": "r²SCAN+rVV10", "starting_structure": "a measured one from the Crystallography Open Database"}, "values": {"band_gap_by_B3LYP_in_eV": 2.52}, "notes_on_the_results": {"notes": ["Band gap (B3LYP): 2.52 eV, direct, at Γ. r²SCAN+rVV10's own gap is 1.63 eV, and direct."]}, "run_times": {"this_calculation": ["B3LYP single point with band energies (22 atoms, 18 k-points, bands at 4 k-points): 52 s on 32 vCPUs (AMD EPYC)."]}}